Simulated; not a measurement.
{"formula": "La2Bi2Ti3O12", "space_group": "Fmm2", "property": "lattice thermal conductivity", "of": {"temperature_K": 300}, "method": {"name": "harmonic phonons by finite displacements in r²SCAN", "program": "Our DFT code for the forces and phonopy 4.13 for the interpolation, with our own scripts for the force constants and sums", "known_error": "In our tests of r²SCAN, 11 of 136 crystals with a measured structure had an imaginary mode, and in 7 crystals whose lowest mode was at 20i to 73i cm⁻¹, VASP's lay within 9 cm⁻¹ of it."}, "notes": ["Wavevectors q are in the reciprocal axes of the conventional cell.", "The vibrations are calculated without spin–orbit coupling, which can shift them with such heavy atoms."], "values": {"conductivity_W_per_m_K": null}, "structure": {"cell": {"a": 5.429, "b": 33.075, "c": 5.439}, "sites": [["La", "8c", 0, 0.0651, 0], ["Bi", "8c", 0, 0.2115, 0.0832], ["Ti", "4a", 0, 0, 0.4989], ["Ti", "8c", 0, 0.1274, 0.5019], ["O", "8b", 0.25, 0.25, 0.2968], ["O", "8c", 0, 0.0583, 0.4973], ["O", "8c", 0, 0.181, 0.4877], ["O", "8d", 0.2509, 0, 0.7464], ["O", "16e", 0.2497, 0.115, 0.2479]], "relaxed_in": "r²SCAN", "starting_structure": "a calculated one from the Alexandria database"}, "ground_state": {"method": "r²SCAN", "program": "our DFT code", "energy_above_hull_meV_per_atom": 0, "magnetic_order": "none"}, "notes_on_the_results": {"notes": ["No conductivity was calculated, since the Boltzmann equation needs every phonon to be real.", "There are imaginary modes at 3 of the 5 wavevectors that were calculated. The lowest calculated mode is 194i cm⁻¹ at the zone-boundary point q = (1, 0, 0). It has 100% of its kinetic energy on O. O moves furthest. So the crystal would distort at 0 K, unless zero-point motion prevents it. Heat can make such a structure stable, which harmonic phonons can't show.", "The remaining notes are on the crystal's structure and ground state.", "Without spin–orbit coupling, a wide gap in r²SCAN of an oxide of Bi is typically within about 10% of the measured edge of absorption."]}, "run_times": {"this_property": ["Our DFT code, r²SCAN single point (19 atoms, 120 k-points): 29 s on 4 vCPUs (AMD EPYC).", "Our DFT code, r²SCAN single point, 145 runs: from 12 s (19 atoms, 120 k-points) to 58 s (38 atoms, 60 k-points) on 16 vCPUs (AMD EPYC), summing to 90 min.", "Our DFT code, r²SCAN DFPT permittivity and Born charges with their ground state (19 atoms, 60 k-points, further k-points of its own for the field's response): 27 s on 16 vCPUs (AMD EPYC).", "phonopy, phonon spectrum and thermal properties from given force constants (19 atoms): 5 s on 4 vCPUs (AMD EPYC).", "phonopy, phonon density of states from given force constants (19 atoms): 2 s on 4 vCPUs (AMD EPYC).", "Together these used 24 vCPU-hours."]}}